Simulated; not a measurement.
{"formula": "Li6CuB4O10", "space_group": "P-1", "property": "magnetic ground state among collinear orders", "method": {"name": "r²SCAN", "program": "dft", "known_error": "On insulators without a U in our tests, it told rightly whether a magnet has a net moment or is an antiferromagnet in 124 of 135, missed measured ordered moments by 0.4 μB on average, and gave an order to 9 of 22 that really have none. Its competing phases and elements may have used one too. Put on one zero, their energies agreed within 0.13 meV per atom in nine of ten, but about one magnetic run in fifty ended in another state."}, "notes": ["The moments are spins alone, and a site's is that within a sphere whose radius is about 0.4 of its atom's shortest bond.", "A label such as O1 counts that element's sites, in the structure's order."], "caution": "Some of these results are doubtful; see the notes after them.", "structure": {"cell": {"a": 3.285, "b": 6.686, "c": 9.246, "alpha": 78.58, "beta": 90.11, "gamma": 86.31}, "sites": [["Li", "2i", 0.0285, 0.4798, 0.3555], ["Li", "2i", 0.4316, 0.7903, 0.531], ["Li", "2i", 0.4805, 0.6531, 0.1245], ["Cu", "1a", 0, 0, 0], ["B", "2i", 0.1275, 0.1483, 0.6852], ["B", "2i", 0.3769, 0.7771, 0.7886], ["O", "2i", 0.031, 0.2014, 0.816], ["O", "2i", 0.0561, 0.2806, 0.5546], ["O", "2i", 0.328, 0.959, 0.6761], ["O", "2i", 0.3225, 0.7851, 0.9311], ["O", "2i", 0.4707, 0.6066, 0.7326]], "relaxed_in": "r²SCAN", "starting_structure": "a calculated one from the Materials Project"}, "values": {"magnetic_order": "ferromagnetic", "kind_of_order_is_decided_in_this_method": false, "net_moment_μB_per_formula_unit": 1.0, "magnetisation_T": 0.059, "site_moments_μB": {"Cu": 0.69, "O1": 0.06, "O4": 0.05}, "list_of_orders": [{"order": "spins opposed in all of the Cu–Cu pairs at 3.29 Å, none at 6.69 Å and all at 9.25 Å", "energy_meV_per_magnetic_atom": -0.6}, {"order": "spins opposed in all of the Cu–Cu pairs at 3.29 Å, none at 6.69 Å and none at 9.25 Å", "energy_meV_per_magnetic_atom": -0.6}, {"order": "spins opposed in all of the Cu–Cu pairs at 3.29 Å, all at 6.69 Å and all at 9.25 Å", "energy_meV_per_magnetic_atom": -0.5}, {"order": "spins opposed in all of the Cu–Cu pairs at 3.29 Å, all at 6.69 Å and none at 9.25 Å", "energy_meV_per_magnetic_atom": -0.5}, {"order": "parallel spins", "energy_meV_per_magnetic_atom": 0}]}, "ground_state": {"method": "r²SCAN", "program": "dft", "energy_above_hull_meV_per_atom": 11}, "notes_on_the_results": {"notes": ["By their coarse meshes of k-points, the list's energies can be several meV off.", "The lowest orders that were compared lie within 1 meV per magnetic atom of each other, so in this method the crystal would order only below about 10 K, if at all, unless other pairs of spins couple more strongly.", "The magnetic order is undecided, since the lowest states are too close to rank with confidence. One of them has opposed spins and no net moment, and the values are for another.", "No state is clearly lower than this one, of those found from ten collinear starts. The list's distances and energies, per Cu, are from rougher runs with fewer k-points, on the structure relaxed from parallel spins. With the full k-points, and relaxed only where that promised a gain, the best other state lies 0.6 meV per Cu lower. That is so slight that parallel spins are shown by convention. In the rougher runs, an opposed order at −0.1 meV per Cu has a gap in r²SCAN that is 0.09 eV wider than parallel spins'. The list leaves out further states, from −0.3 up.", "Without a U, the gap in r²SCAN of a compound with moments on an open d shell can be several times too narrow."]}}